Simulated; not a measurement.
{"formula": "C14H22O4", "space_group": "P2_1", "property": "Bader charges", "method": {"name": "r²SCAN+rVV10, with Bader's analysis of the density", "program": "our DFT code", "known_error": "In our tests on over 100 crystals, our DFT code's and VASP's mean charges of an element differed by 0.01 e in the median, and by about 0.3 e at most, in perchlorates, where our DFT code's match a calculation with all the electrons."}, "notes": ["Sites are numbered by element in the order of the structure's list, and are given only where an element's atoms differ by 0.05 e or more.", "A Bader charge is not an oxidation state: in a salt it's usually smaller, and in an alloy it also counts how the atoms share the space.", "Our own script averages the atoms' charges, and gives any maximum of the density on a bond between two like atoms of a non-metal or metalloid to those atoms.", "The remaining notes are on the crystal's structure and ground state.", "In a crystal of molecules, the gap in r²SCAN+rVV10 was typically 35 to 45% narrower than by G₀W₀ in our tests."], "structure": {"cell": {"a": 6.487, "b": 9.324, "c": 10.296, "beta": 104.95}, "sites": [["C", "2a", 0.0693, 0, 0.0113], ["C", "2a", 0.1115, 0.0421, 0.1591], ["C", "2a", 0.0851, 0.4854, 0.7982], ["C", "2a", 0.1709, 0.7305, 0.7038], ["C", "2a", 0.1958, 0.0684, 0.7041], ["C", "2a", 0.2056, 0.3977, 0.9212], ["C", "2a", 0.253, 0.5941, 0.78], ["C", "2a", 0.2605, 0.9637, 0.6085], ["C", "2a", 0.3372, 0.2124, 0.5672], ["C", "2a", 0.3278, 0.6857, 0.2864], ["C", "2a", 0.3488, 0.8235, 0.6759], ["C", "2a", 0.3533, 0.5565, 0.3796], ["C", "2a", 0.3803, 0.6181, 0.9245], ["C", "2a", 0.4083, 0.057, 0.5473], ["H", "2a", -0.0121, 0.0865, 0.9456], ["H", "2a", 0.0374, 0.4165, 0.7102], ["H", "2a", 0.0445, 0.0437, 0.726], ["H", "2a", 0.0602, 0.7027, 0.6074], ["H", "2a", 0.1342, 0.1577, 0.1721], ["H", "2a", 0.0804, 0.7925, 0.7608], ["H", "2a", 0.118, 0.9395, 0.5272], ["H", "2a", 0.2123, 0.9685, -0.0186], ["H", "2a", 0.1716, 0.7367, 0.2673], ["H", "2a", 0.2554, -0.0114, 0.2174], ["H", "2a", 0.2623, 0.2924, 0.9], ["H", "2a", 0.258, 0.5714, 0.4521], ["H", "2a", 0.2722, 0.2753, 0.4766], ["H", "2a", 0.3197, 0.0741, 0.7995], ["H", "2a", 0.3005, 0.6975, 0.9741], ["H", "2a", 0.3019, 0.4572, 0.3246], ["H", "2a", 0.3598, 0.6577, 0.1902], ["H", "2a", 0.3563, 0.5374, 0.7276], ["H", "2a", 0.3856, 0.0309, 0.4415], ["H", "2a", 0.4288, 0.7639, 0.6113], ["H", "2a", 0.4689, 0.8465, 0.77], ["H", "2a", 0.456, 0.1533, 0.0659], ["O", "2a", 0.0668, 0.376, 1.0038], ["O", "2a", 0.1734, 0.203, 0.6353], ["O", "2a", 0.3883, 0.4806, 0.9879], ["O", "2a", 0.4823, 0.7874, 0.3575]], "relaxed_in": "r²SCAN+rVV10", "starting_structure": "a measured one from the Crystallography Open Database"}, "values": {"mean_charges_e": {"C": 0.28, "H": 0.02, "O": -1.11}, "charges_of_unlike_sites_e": {"C1": 0.45, "C2": -0.02, "C3": 0.0, "C4": 0.02, "C5": 0.47, "C6": 0.99, "C7": 0.04, "C8": 0.04, "C9": 0.99, "C10": 0.47, "C11": 0.02, "C12": 0.0, "C13": 0.47, "C14": 0.01, "H1": 0.01, "H2": 0.05, "H3": 0.03, "H4": 0.01, "H5": 0.04, "H6": -0.01, "H7": 0.0, "H8": 0.05, "H9": 0.04, "H10": 0.02, "H11": 0.05, "H12": 0.01, "H13": 0.04, "H14": 0.01, "H15": 0.01, "H16": 0.02, "H17": 0.02, "H18": 0.01, "H19": 0.04, "H20": 0.0, "H21": 0.01, "H22": 0.02}, "mean_basin_volumes_Å3": {"C": 7.4, "H": 6.4, "O": 14.2}}, "ground_state": {"method": "r²SCAN+rVV10", "program": "our DFT code", "energy_above_hull_meV_per_atom": 163, "magnetic_order": "none"}, "notes_on_the_results": {"notes": ["The remaining notes are on the crystal's structure and ground state.", "Its volume ends 7% smaller than in the measured structure from which it began. The calculation leaves out thermal and zero-point expansion."]}, "run_times": {"this_property": ["Our DFT code, r²SCAN+rVV10 single point with Bader charges (80 atoms, 60 k-points): 33 s on 16 vCPUs (AMD EPYC)."]}}